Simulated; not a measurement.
{"formula": "BaVN3", "space_group": "P2_1/m", "property": "relaxed structure and formation energy", "method": {"name": "r²SCAN", "program": "dft", "known_error": "On compounds other than oxides and halides in our tests, it missed measured formation enthalpies by 0.06 eV per atom and volumes by 1.6% on average. Its competing phases and elements may have used any of our builds. Put on one zero, their energies agreed within 0.13 meV per atom in nine of ten, but about one magnetic run in fifty ended in another state."}, "notes": ["A learned potential took the relaxation's first steps, and DFT finished it. No distortion of lower symmetry was looked for, except any that an order of spins or orbitals brings, so the crystal may be unstable against one.", "The hull is built from a list of measured and predicted phases of these elements, in the same method. Most of those were relaxed by a learned potential and then loosely by DFT, which in a few left the potential's cell as it was.", "In our tests the cohesive energies of 22 transition metals missed by 0.4 eV per atom on average, and a compound carries its elements' errors in proportion.", "A label such as N1 counts that element's sites, in the structure's order.", "The formation energy is relative to bcc Ba, bcc V and N₂ molecules.", "Our list of phases has no other structure of this formula, so none was compared."], "caution": "Some of these results are doubtful; see the notes after them.", "values": {"formation_energy_eV_per_atom": -1.03, "energy_above_hull_meV_per_atom": 28, "cohesive_energy_eV_per_atom": 5.24, "band_gap_eV": 0.0, "states_at_fermi_level_per_eV_per_atom": 0.04, "unenhanced_sommerfeld_coefficient_mJ_per_K2_per_mol_of_atoms": 0.1, "density_g_per_cm3": 5.04, "volume_Å3_per_atom": 15.18, "magnetic_order": "none", "dimensions_of_bonding": 3, "is_polar": false, "nearest_neighbours_Å": {"N–N": 1.32, "V–N": 1.75, "Ba–N": 2.76}, "neighbours": {"Ba": "11 N at 2.76 to 3.14 Å [1 more N at 3.74 Å]", "V": "4 N (1 at 1.75, 2 at 1.82 and 1 at 1.89 Å) [VN₄ tetrahedron]", "N1": "2 V at 1.82 Å (180° apart) and 4 Ba (2 at 3.03 and 2 at 3.14 Å)", "N2": "1 N at 1.32 Å, 1 V at 1.75 Å (N–N–V 170°) and 3 Ba (1 at 2.76 and 2 at 2.96 Å)", "N3": "1 N at 1.32 Å, 1 V at 1.89 Å (N–N–V 117°) and 4 Ba (1 at 2.90, 2 at 3.06 and 1 at 3.08 Å)"}, "shortest_distances_of_other_pairs_Å": {"Ba–V": 3.42, "V–V": 3.64}, "lowest_mixture_of_other_formulas": [{"formula": "BaV2N4", "space_group": "Pa-3", "share_of_atoms": 0.467, "formation_energy_eV_per_atom": -1.149, "structure_is_from": "the Materials Project"}, {"formula": "Ba2VN3", "space_group": "Cmce", "share_of_atoms": 0.4, "formation_energy_eV_per_atom": -1.299, "structure_is_from": "the Materials Project"}, {"formula": "N2", "space_group": "Pa-3", "share_of_atoms": 0.133, "formation_energy_eV_per_atom": -0.016, "structure_is_from": "the Materials Project"}], "energy_above_that_mixture_meV_per_atom": 28}, "structure": {"cell": {"a": 4.131, "b": 5.817, "c": 6.45, "beta": 101.64}, "sites": [["Ba", "2e", 0.3925, 0.25, 0.7208], ["V", "2e", 0.08, 0.25, 0.1726], ["N", "2a", 0, 0, 0], ["N", "2e", 0.4914, 0.25, 0.3094], ["N", "2e", 0.8155, 0.25, 0.3792]], "relaxed_in": "r²SCAN", "before_relaxation": {"source": "a calculated one from the Alexandria database", "space_group": "P2_1/m", "cell": {"a": 4.191, "b": 5.878, "c": 6.518, "beta": 102.42}, "sites": [["Ba", "2e", 0.389, 0.25, 0.7231], ["V", "2e", 0.0808, 0.25, 0.1729], ["N", "2a", 0, 0, 0], ["N", "2e", 0.4943, 0.25, 0.3124], ["N", "2e", 0.8152, 0.25, 0.3772]]}}, "notes_on_the_results": {"notes": ["The states at the Fermi level are averaged over about 0.1 eV. Its bands overlap so little that this average may be what gives it most of them, so they and the Sommerfeld coefficient are only rough.", "Through its 11 N, Ba shares faces with 4 Ba, edges with 6 Ba and 7 V, and corners with 4 Ba and 1 V. Through its 4 N, V shares edges with 7 Ba, and corners with 1 Ba and 2 V (V–N–V 180°).", "No lower state came from starting with parallel or opposed spins.", "It has no gap, as the valence and conduction bands overlap, by at least 0.07 eV.", "Its bands, in r²SCAN, touch or overlap only slightly, and that functional can close a real gap."]}, "run_times": {"relaxation_and_ground_state": ["The learned potential PET-OMat, first guess at the structure, which DFT may not use (10 atoms): 14 s on 4 vCPUs (AMD EPYC).", "r²SCAN single point, 5 runs (10 atoms): from 7 s (240 k-points, light settings) to 12 s (60 k-points, spin-polarised) on 4 vCPUs (AMD EPYC), summing to 45 s.", "r²SCAN single point, 8 runs: from 5 s (10 atoms, 576 k-points) to 13 s (20 atoms, 112 k-points, spin-polarised, light settings) on 16 vCPUs (AMD EPYC), summing to 78 s.", "r²SCAN relaxation (10 atoms, 270 k-points, 7 steps): 14 s on 16 vCPUs (AMD EPYC).", "r²SCAN single point with band energies, 2 runs (10 atoms, 300 k-points): 11 s (bands at 416 k-points) and 19 s (bands at 1,443 k-points) on 16 vCPUs (AMD EPYC).", "r²SCAN single point with band energies (10 atoms, 300 k-points, bands at 20 k-points): 19 s on 4 vCPUs (AMD EPYC).", "Together these used 38 vCPU-minutes."]}}